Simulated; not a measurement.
{"material": "amorphous Zr₆₇Si₃₃ oxynitride with 22% N", "nominal_atomic_percent": {"N": 14.15, "O": 50.16, "Si": 11.78, "Zr": 23.91}, "how_its_cells_were_made": "The learned potential PET-MAD-S 1.6 cooled 6 melts of about 99 atoms (starting temperature 3700 to 4300 K) at 82 to 95 K/ps, with its pressure corrected to DFT's, to 45% of their starting temperature, and then to 300 K in a few ps. VASP, in r²SCAN+rVV10 without spin, then relaxed each glass's atoms and volume at 0 K. Springs kept the hot anions from pairing. So fast a quench leaves more disorder than a real glass has, and the composition may really crystallise or unmix.", "cell": "Number 2 of 6. One cell's values scatter about the glass's.", "atoms_in_the_cell": {"N": 14, "O": 49, "Si": 11, "Zr": 24}, "structure": {"method": "A learned potential's quench, last relaxed in r²SCAN+rVV10 by our DFT code.", "cubic_cell_side_angstrom": 10.863, "positions_angstrom": {"N": [[7.26, 5.56, 10.73], [1.79, 2.0, 7.71], [8.07, 7.29, 8.47], [2.28, 7.2, 0.08], [0.33, 5.39, 0.73], [2.0, 10.33, 6.78], [3.9, 10.21, 0.12], [5.4, 4.04, 8.88], [3.32, 5.0, 7.6], [10.61, 2.19, 0.91], [3.35, 2.21, 10.62], [10.46, 6.27, 4.51], [1.42, 1.71, 4.71], [10.3, 7.01, 6.89]], "O": [[10.86, 6.9, 9.37], [8.41, 6.7, 2.24], [6.05, 3.8, 3.43], [9.7, 3.25, 4.99], [6.47, 0.93, 4.76], [10.51, 7.93, 0.98], [1.58, 4.3, 9.48], [3.59, 3.03, 3.65], [5.05, 9.04, 7.27], [8.52, 8.12, 5.08], [9.64, 3.79, 7.67], [2.78, 7.87, 8.36], [3.29, 9.5, 4.44], [5.71, 7.58, 9.79], [1.09, 3.97, 3.26], [0.91, 4.65, 6.27], [10.2, 9.23, 8.47], [7.69, 9.91, 6.86], [9.19, 4.33, 2.57], [1.58, 0.18, 9.92], [1.49, 6.78, 2.88], [5.66, 6.24, 6.94], [9.6, 1.44, 9.0], [6.04, 3.5, 0.66], [7.87, 3.06, 9.71], [8.59, 9.36, 2.39], [6.09, 6.3, 2.81], [7.66, 5.43, 5.15], [3.85, 0.68, 8.53], [5.05, 1.03, 2.45], [2.17, 1.99, 1.98], [3.22, 4.49, 1.27], [2.19, 7.06, 6.03], [0.02, 0.44, 2.95], [8.75, 0.79, 3.99], [2.1, 10.13, 2.36], [3.66, 5.81, 3.97], [4.33, 8.01, 1.48], [7.32, 0.22, 0.65], [6.06, 9.52, 2.96], [8.1, 2.18, 1.97], [8.06, 8.27, 0.04], [7.66, 2.14, 7.2], [3.97, 1.39, 6.05], [9.89, 10.38, 0.34], [5.95, 7.7, 4.97], [10.23, 0.85, 6.56], [0.14, 9.0, 4.92], [5.26, 3.97, 6.07]], "Si": [[10.11, 7.74, 5.35], [6.56, 4.15, 10.07], [9.73, 7.66, 8.33], [3.24, 0.58, 10.06], [5.0, 4.88, 7.49], [8.7, 2.65, 8.31], [0.64, 6.9, 0.03], [2.03, 2.65, 3.48], [7.28, 7.12, 9.99], [2.93, 0.85, 7.14], [9.19, 8.98, 0.92]], "Zr": [[4.32, 2.75, 1.53], [7.17, 0.37, 2.66], [9.81, 2.34, 3.11], [8.75, 1.43, 0.12], [4.14, 9.89, 2.23], [8.18, 0.65, 5.95], [5.63, 5.63, 4.74], [10.27, 6.05, 2.45], [3.18, 6.43, 1.9], [7.28, 4.84, 2.0], [6.76, 8.14, 6.87], [9.37, 5.07, 5.94], [3.13, 3.28, 8.78], [1.7, 6.15, 7.9], [0.81, 0.36, 1.17], [3.87, 8.3, 10.12], [1.73, 5.71, 4.64], [1.28, 3.66, 0.55], [0.32, 0.03, 8.19], [5.18, 2.37, 4.81], [0.46, 2.64, 6.25], [3.33, 8.73, 6.4], [7.28, 7.96, 3.4], [1.4, 10.42, 4.35]]}}, "density": {"method": "The volume that VASP's r²SCAN+rVV10 gave after the learned potential's quench.", "known_error": "It was 4% from the measured density (root mean square) in 45 oxide glasses and dense films.", "g_per_cm3": 4.51}, "thermal_conductivity": {"method": "Calculated by the harmonic theory of Allen and Feldman, in r²SCAN+rVV10 without spin, by our plane-wave PAW DFT code. That relaxed the cell's atoms again at its volume, to 0.003 eV/Å, and found its force constants by perturbation theory, at 500 eV and Γ. They were interpolated to 4×4×4 wavevectors, with the long-ranged forces of the Born charges. A mode's diffusivity sums its couplings to the others by the heat flux, and we gave that sum's delta function a Gaussian's standard deviation of 1.3 meV, which is four spacings of the lower half of the modes. The modes have Bose–Einstein statistics, and the structure is frozen at every temperature. Anharmonicity, the long free paths of sound waves, any electrons' heat and a film's interfaces are left out.", "known_error": "It usually reads low, and it failed its check on films. For about 55 bulk oxide glasses at room temperature, it gave a median 0.8 of the measured value, and 0.65 to 1.1 for eight in ten. About a quarter of those were measured as diffusivities, which we multiplied by our own heat capacities. For 19 oxide and nitride films the median was 0.8 too, but that range was 0.5 to 1.6, and it predicted the changes between one laboratory's films no better than assuming none. In–Zn and In–Ga–Zn oxides read 0.45 to 0.75, and no oxide of Hf or Zr could be checked. Other temperatures are nearly unchecked, and the cold values can be much lower still, as Si₃N₄'s was at 100 K.", "at_300_k_w_per_m_k": 0.895, "along_x_y_and_z_at_300_k_w_per_m_k": [0.89, 0.862, 0.932], "by_temperature_w_per_m_k": {"100 K": 0.434, "150 K": 0.611, "200 K": 0.737, "250 K": 0.829, "300 K": 0.895, "400 K": 0.98, "500 K": 1.03, "600 K": 1.06}}, "dielectric_response": {"method": "Perturbation theory in r²SCAN+rVV10 by our DFT code, on a shifted 2×2×2 mesh, with the ions' part from the harmonic modes at Γ. One soft mode can dominate that part in a cell.", "known_error": "These weren't themselves checked against measurements. In 356 oxide cells both constants were a median 2% above those of a method in VASP, whose static constant erred by about 25% against measured oxides. That one was 1.6 to 1.8 times too high for five of nine films with much La or Zr, and only 0.4 to 0.6 of the four highest measured constants, those of Nb₂O₅, SrTa₂O₆, LaLuO₃ and a bismuth borate.", "electronic_dielectric_constant": 4.35, "static_dielectric_constant": 16.1, "mean_born_charges_e": {"N": -2.81, "O": -2.41, "Si": 3.55, "Zr": 4.92}}, "run_times": ["r²SCAN+rVV10 relaxation, perturbation theory with a field and Allen–Feldman sums in our DFT code (98 atoms): 535 s on 16 vCPUs (AMD EPYC)."]}